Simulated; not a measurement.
{"formula": "ZrI2", "space_group": "P2_1/m", "property": "point defect", "of": {"defect": "I vacancy", "site": ["I", "2e", 0.1032, 0.25, 0.1092]}, "method": {"name": "HSE06 supercell at one k-point, with the atoms held where r²SCAN+rVV10 left them after a search in PBEsol, and corrected for its size", "program": "VASP 6.6.1, with our DFT code for the band gap and the permittivities, and pydefect 0.10.1 for the correction", "known_error": "Seven anion vacancies' levels were 0.5 eV from measured ones on average."}, "notes": ["VASP then ran HSE06 on three of the defect's structures and on the perfect cell, with the atoms held. Those are the states that were stable in r²SCAN or might become so, and the hybrid hasn't tested any other charge. The valence-band top is the perfect cell's highest level, moved by r²SCAN's step from its k-point to the true top, and the gap of 0.7 eV is HSE06's by our DFT code. These values leave out spin–orbit coupling, which hardly changes the ground state's gap."], "caution": "The crystal's structure or ground state is in some doubt; see the notes after the results.", "structure": {"cell": {"a": 6.863, "b": 3.75, "c": 15.07, "beta": 95.69}, "sites": [["Zr", "2e", 0.1866, 0.25, 0.497], ["Zr", "2e", 0.6877, 0.25, 0.0034], ["I", "2e", 0.1032, 0.25, 0.1092], ["I", "2e", 0.3877, 0.25, 0.8533], ["I", "2e", 0.5547, 0.25, 0.3908], ["I", "2e", 0.9494, 0.25, 0.6466]], "relaxed_in": "r²SCAN+rVV10", "starting_structure": "a measured one from the Crystallography Open Database"}, "values": {"host_band_gap_eV": 0.65, "stable_charges": [1, 0], "transition_levels": [{"charges": "+1/0", "above_valence_band_eV": 0.12, "below_conduction_band_eV": 0.53}]}, "ground_state": {"method": "r²SCAN+rVV10", "program": "our DFT code", "energy_above_hull_meV_per_atom": 0, "magnetic_order": "none"}, "notes_on_the_results": {"notes": ["Charges from +3 to −1 were calculated, in a supercell of 48 atoms whose images lie 10.2 Å apart. There, at one mean-value k-point, away from Γ, VASP relaxed twelve defect structures with PBEsol, and then, with r²SCAN+rVV10, the best at each charge that the defect held. A relaxation stops, often at its first step in the second functional, once it is predicted to gain under 4 meV more in the first or 8 meV in the second, and that gain is counted. One that runs out of steps may have up to 50 meV left. The size correction (after Kumagai and Oba) uses a static permittivity taken as 5 to 25 by axis. In our DFT code's perturbation theory with r²SCAN a polar vibration is too near zero in frequency to fix the permittivity, and that vibration is taken as real and very soft. That functional gives this crystal a direct gap of only 0.40 eV, so the permittivity is a rough one, from a coarse k-mesh that avoids the points of high symmetry. Of three sites it is on the one that is lowest at a charge of +1, by 0.29 and 0.29 eV in PBEsol. Its other charges were started only there, and on another site its levels may differ. Of the four sites that I has, only three were calculated.", "As the Fermi level rises through the gap, the defect's charge goes from +1 to 0. (+1/0) lies 0.12 eV above the valence-band top and 0.53 eV below the conduction-band bottom. No negative state was found to be stable in the gap (though the crossing (0/−1) lies only 0.30 eV inside the conduction band).", "Counting from the valence-band top, the study from r²SCAN+rVV10's energies, in the same gap, has (+1/0) at 0.06 eV.", "At a charge of +1, its 3 nearest Zr (at first 2.99 to 3.13 Å away) move about 0.1 Å outwards. At a charge of 0, with one unpaired electron and 48% of the atoms' spin on two Zr, its 3 nearest Zr (at first 2.99 to 3.13 Å away) move by under 0.05 Å on average.", "The remaining notes are on the crystal's structure and ground state.", "In r²SCAN+rVV10, a gap as narrow as this crystal's is often half the real one, or less."]}, "run_times": {"this_property": ["Our DFT code, r²SCAN single point, 2 runs (12 atoms): 16 s (24 k-points) and 30 s (100 k-points) on 4 vCPUs (AMD EPYC).", "Our DFT code, r²SCAN single point with band energies (12 atoms, 60 k-points, bands at 126 k-points): 21 s on 16 vCPUs (AMD EPYC).", "Our DFT code, r²SCAN single point with band energies, 2 runs (12 atoms, 60 k-points): 29 s (bands at 24 k-points) and 29 s (bands at 15 k-points) on 4 vCPUs (AMD EPYC).", "Our DFT code, HSE06 single point with band energies, 3 runs (12 atoms, 40 k-points): from 3.2 min (bands at 9 k-points) to 3.4 min (bands at 8 k-points) on 32 vCPUs (AMD EPYC), summing to 9.8 min.", "Our DFT code, r²SCAN single point with band energies (12 atoms, 70 k-points, bands at 4 k-points): 17 s on 4 vCPUs (AMD EPYC).", "Our DFT code, r²SCAN DFPT permittivity and Born charges with their ground state (12 atoms, 24 k-points): 4.2 min on 16 vCPUs (AMD EPYC).", "Our DFT code, r²SCAN DFPT Γ-point phonons with their ground state (12 atoms, 24 k-points): 13 min on 16 vCPUs (AMD EPYC).", "pydefect, finite-size charge corrections, 14 runs: 2 to 3 s each on 4 vCPUs (AMD EPYC), summing to 40 s.", "Its runs, timed or not, include those on the perfect crystal, and the semilocal search for the defect's structures."]}}